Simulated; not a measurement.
{"formula": "Pb7Bi4Se13", "space_group": "C2/m", "property": "formation and cohesive energy", "units": {"formation energy": "eV per atom", "cohesive energy": "eV per atom"}, "notes": ["These energies are for 0 K, without zero-point motion, and without spin–orbit coupling unless their method names it.", "The starting structure is a calculated one from the Materials Project, with 24 atoms in the primitive cell.", "The real crystal has Pb and Bi partly mixed. This is an ordered model of it.", "A method without structure_from relaxed the crystal itself. Its time sums all of its runs on this crystal, with any search of magnetic orders. A method with structure_from starts from that ground state, whose runs its time leaves out, and so does one with relaxed_again_from, which then relaxes the crystal by its own method. Runs on elements and free atoms, which many crystals share, are mostly left out too. Machines differ, so like runs' times can differ severalfold. K-points are counted before symmetry."], "calculated": {"the local density approximation": [{"method": "LDA", "program": "our DFT code", "notes": ["Its PAW files were made for PBE, and in tests two programs' LDA formation energies typically differed by 0.01 eV per atom, and by 0.02 in oxides."], "values": {"formation energy": -0.444}, "vCPU_hours": 0.84, "longest_run": "Our DFT code, LDA single point (24 atoms, 20 k-points, spin-polarised): 53 s on 4 vCPUs (AMD EPYC)"}], "GGAs": [{"method": "AM05", "program": "VASP 6.6.1", "values": {"formation energy": -0.455}}, {"method": "BLYP", "program": "our DFT code", "caution": "Some of these results are doubtful; see the notes after them.", "values": {"formation energy": -0.495}, "vCPU_hours": 0.94, "longest_run": "Our DFT code, BLYP single point (24 atoms, 20 k-points, spin-polarised): 57 s on 4 vCPUs (AMD EPYC)", "notes_on_the_results": {"notes": ["Its relaxation moved far from the starting structure, so its bonding may differ from the real crystal's."]}}, {"method": "PBE", "program": "VASP 6.6.1", "values": {"formation energy": -0.479}}, {"method": "PBE", "program": "our DFT code", "values": {"formation energy": -0.482}, "vCPU_hours": 0.82, "longest_run": "Our DFT code, PBE single point (24 atoms, 20 k-points, spin-polarised): 55 s on 4 vCPUs (AMD EPYC)"}, {"method": "PBEsol", "program": "our DFT code", "values": {"formation energy": -0.458}, "vCPU_hours": 0.93, "longest_run": "Our DFT code, PBEsol single point (24 atoms, 20 k-points, spin-polarised): 53 s on 4 vCPUs (AMD EPYC)"}, {"method": "PBEsol", "program": "VASP 6.6.1", "values": {"formation energy": -0.453}}, {"method": "revPBE", "program": "our DFT code", "values": {"formation energy": -0.452}, "vCPU_hours": 0.94, "longest_run": "Our DFT code, revPBE single point (24 atoms, 20 k-points, spin-polarised): 55 s on 4 vCPUs (AMD EPYC)"}, {"method": "RPBE", "program": "our DFT code", "caution": "Some of these results are doubtful; see the notes after them.", "values": {"formation energy": -0.448}, "vCPU_hours": 1.0, "longest_run": "Our DFT code, RPBE single point (24 atoms, 20 k-points, spin-polarised): 52 s on 4 vCPUs (AMD EPYC)", "notes_on_the_results": {"notes": ["Its relaxation moved far from the starting structure, so its bonding may differ from the real crystal's."]}}], "GGAs with dispersion forces": [{"method": "BEEF-vdW", "program": "VASP 6.6.1", "values": {"formation energy": -0.499}}, {"method": "optB86b-vdW", "program": "VASP 6.6.1", "values": {"formation energy": -0.478}}, {"method": "optB88-vdW", "program": "VASP 6.6.1", "values": {"formation energy": -0.498}}, {"method": "PBE+D3", "program": "our DFT code", "values": {"formation energy": -0.483}, "vCPU_hours": 0.73, "longest_run": "Our DFT code, PBE+D3 single point with band energies (24 atoms, 40 k-points, bands at 98 k-points): 45 s on 16 vCPUs (Intel Xeon)"}, {"method": "rev-vdW-DF2", "program": "VASP 6.6.1", "values": {"formation energy": -0.477}}, {"method": "revPBE+D3", "program": "our DFT code", "caution": "Some of these results are doubtful; see the notes after them.", "values": {"formation energy": -0.482}, "vCPU_hours": 0.97, "longest_run": "Our DFT code, revPBE+D3 single point (24 atoms, 20 k-points, spin-polarised): 58 s on 4 vCPUs (AMD EPYC)", "notes_on_the_results": {"notes": ["D3's coefficients change steeply with this crystal's size, which may have given it a false cell, energy, modulus or magnetic order."]}}, {"method": "rVV10", "program": "VASP 6.6.1", "values": {"formation energy": -0.478}}, {"method": "vdW-DF-cx", "program": "VASP 6.6.1", "values": {"formation energy": -0.464}}, {"method": "vdW-DF2", "program": "VASP 6.6.1", "values": {"formation energy": -0.517}}, {"method": "vdW-DF3-opt2", "program": "VASP 6.6.1", "values": {"formation energy": -0.472}}], "meta-GGAs": [{"method": "LAK", "program": "VASP 6.6.1", "values": {"formation energy": -0.546}}, {"method": "MS2", "program": "VASP 6.6.1", "values": {"formation energy": -0.443}}, {"method": "OFR2", "program": "VASP 6.6.1", "notes": ["In our tests this functional took one or more elements, which it isn't run on, to energies that seem too low by over 0.1 eV per atom. A compound could do the same."], "values": {"formation energy": -0.523}}, {"method": "revTPSS", "program": "VASP 6.6.1", "notes": ["In our tests this functional took one or more elements, which it isn't run on, to energies that seem too low by over 0.1 eV per atom. A compound could do the same."], "values": {"formation energy": -0.491}}, {"method": "r²SCAN", "program": "our DFT code", "values": {"formation energy": -0.568, "cohesive energy": 3.14}, "vCPU_hours": 1.1, "longest_run": "Our DFT code, r²SCAN relaxation (24 atoms, 20 k-points, 7 steps): 1.8 min on 4 vCPUs (Intel Xeon Platinum 8259CL)"}, {"method": "r²SCAN", "program": "VASP 6.6.1", "values": {"formation energy": -0.566, "cohesive energy": 3.14}}, {"method": "r²SCAN", "program": "ABINIT 10.8.3", "values": {"formation energy": -0.569}}, {"method": "r²SCAN+D3", "program": "our DFT code", "values": {"formation energy": -0.573}, "vCPU_hours": 1.0, "longest_run": "Our DFT code, r²SCAN+D3 single point with band energies (24 atoms, 40 k-points, bands at 98 k-points): 67 s on 16 vCPUs (Intel Xeon)"}, {"method": "r²SCAN+D4", "program": "our DFT code", "values": {"formation energy": -0.574}, "vCPU_hours": 0.94, "longest_run": "Our DFT code, r²SCAN+D4 single point with band energies (24 atoms, 40 k-points, bands at 99 k-points): 44 s on 16 vCPUs (AMD EPYC)"}, {"method": "r²SCAN+rVV10", "program": "our DFT code", "values": {"formation energy": -0.567, "cohesive energy": 3.36}, "vCPU_hours": 0.95, "longest_run": "Our DFT code, r²SCAN+rVV10 single point with band energies (24 atoms, 40 k-points, bands at 11 k-points): 1.9 min on 4 vCPUs (Intel Xeon Platinum 8375C)"}, {"method": "r²SCAN-L", "program": "VASP 6.6.1", "notes": ["In our tests this functional took one or more elements, which it isn't run on, to energies that seem too low by over 0.1 eV per atom. A compound could do the same."], "values": {"formation energy": -0.57}}, {"method": "SCAN", "program": "VASP 6.6.1", "values": {"formation energy": -0.448}}, {"method": "r²SCAN+rVV10, corrected for spin–orbit coupling", "program": "our DFT code", "structure_from": "r²SCAN+rVV10", "spin_orbit_shift_from": {"formation energy": "r²SCAN+rVV10+SOC in our DFT code"}, "values": {"formation energy": -0.462}, "vCPU_hours": 0.15, "longest_run": "Our DFT code, r²SCAN+rVV10+SOC single point with band energies (24 atoms, 24 k-points, bands at 10 k-points): 34 s on 16 vCPUs (AMD EPYC)"}, {"method": "r²SCAN, corrected for spin–orbit coupling", "program": "our DFT code", "structure_from": "r²SCAN", "spin_orbit_shift_from": {"formation energy": "r²SCAN+SOC in our DFT code"}, "values": {"formation energy": -0.462}, "vCPU_hours": 0.17, "longest_run": "Our DFT code, r²SCAN+SOC single point with band energies (24 atoms, 24 k-points, bands at 10 k-points): 38 s on 16 vCPUs (AMD EPYC)"}], "hybrid functionals": [{"method": "B3LYP", "program": "our DFT code", "caution": "Some of these results are doubtful; see the notes after them.", "values": {"formation energy": -0.534}, "vCPU_hours": 4.3, "longest_run": "Our DFT code, B3LYP relaxation (24 atoms, 15 k-points, 8 steps): 4.2 min on 32 vCPUs (AMD EPYC)", "notes_on_the_results": {"notes": ["Its relaxation moved far from the starting structure, so its bonding may differ from the real crystal's."]}}, {"method": "HSE06", "program": "our DFT code", "values": {"formation energy": -0.51}, "vCPU_hours": 4.8, "longest_run": "Our DFT code, HSE06 single point with band energies (24 atoms, 20 k-points, bands at 7 k-points): 3.3 min on 32 vCPUs (Intel Xeon)"}, {"method": "HSE06", "program": "VASP 6.6.1", "values": {"formation energy": -0.521}}, {"method": "HSE06+D3", "program": "our DFT code", "values": {"formation energy": -0.524}, "vCPU_hours": 3.7, "longest_run": "Our DFT code, HSE06 single point with band energies (24 atoms, 20 k-points, bands at 7 k-points): 3.2 min on 32 vCPUs (Intel Xeon)"}, {"method": "HSEsol", "program": "our DFT code", "values": {"formation energy": -0.507}, "vCPU_hours": 28, "longest_run": "Our DFT code, HSEsol relaxation (24 atoms, 15 k-points, 7 steps): 37 min on 32 vCPUs (Intel Xeon)"}, {"method": "PBE0", "program": "our DFT code", "values": {"formation energy": -0.52}, "vCPU_hours": 6.2, "longest_run": "Our DFT code, PBE0 single point with band energies (24 atoms, 20 k-points, bands at 7 k-points): 5.3 min on 32 vCPUs (Intel Xeon)"}, {"method": "r²SCAN0", "program": "our DFT code", "values": {"formation energy": -0.572}, "vCPU_hours": 4.3, "longest_run": "Our DFT code, r²SCAN0 relaxation (24 atoms, 15 k-points, 7 steps): 4.3 min on 32 vCPUs (Intel Xeon)"}, {"method": "r²SCANh", "program": "our DFT code", "values": {"formation energy": -0.571}, "vCPU_hours": 4.2, "longest_run": "Our DFT code, r²SCANh relaxation (24 atoms, 15 k-points, 6 steps): 2.5 min on 32 vCPUs (AMD EPYC)"}, {"method": "HSE06, corrected for spin–orbit coupling", "program": "our DFT code", "structure_from": "HSE06", "spin_orbit_shift_from": {"formation energy": "r²SCAN+SOC in our DFT code"}, "values": {"formation energy": -0.404}, "vCPU_hours": 2.9, "longest_run": "Our DFT code, HSE06+SOC single point with band energies (24 atoms, 15 k-points, bands at 1 k-point): 21 min on 8 vCPUs (AMD EPYC)"}]}}